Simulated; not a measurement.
{"formula": "BaCuO2", "space_group": "C2/m", "property": "relaxed structure and formation energy", "method": {"name": "r²SCAN+U (U = 3 eV on Cu)", "program": "dft", "known_error": "On oxides, oxysalts and halides of mono- and divalent Cu in our tests, each left out of the fit of its elements' energies, it missed measured formation enthalpies by 0.02 eV per atom on average. Its competing phases and elements may have used any of our builds. Put on one zero, their energies agreed within 0.13 meV per atom in nine of ten, but about one magnetic run in fifty ended in another state."}, "notes": ["A learned potential took the relaxation's first steps, and DFT finished it. No distortion of lower symmetry was looked for, except any that an order of spins or orbitals brings, so the crystal may be unstable against one.", "The hull is built from a list of measured and predicted phases of these elements, in the same method. Most of those were relaxed by a learned potential and then loosely by DFT, which in a few left the potential's cell as it was.", "The energies of the metals with a U, and of O₂, F₂ and Cl₂, each have a shift that is fitted to measured formation enthalpies.", "The formation energy is relative to bcc Ba, Cu's fitted energy and O₂'s fitted energy.", "Its gap is called direct or indirect in the zone of the magnetic cell, which is twice as large as the crystal's primitive cell and folds its bands.", "In our tests on ten oxides and oxychlorides of divalent Cu, the gap in r²SCAN with a U missed measured ones by 0.4 eV on average, and was from 1.0 too narrow to 0.4 too wide.", "r²SCAN+U can choose the wrong magnetic order, or give one to a crystal that really has none.", "With a U, an order of the d orbitals can distort a crystal far more than it really does."], "caution": "Some of these results are doubtful; see the notes after them.", "values": {"formation_energy_eV_per_atom": -1.699, "energy_above_hull_meV_per_atom": 214, "band_gap_eV": 0.56, "gap_is_direct": false, "least_direct_gap_eV": 0.63, "density_g_per_cm3": 4.39, "volume_Å3_per_atom": 22.0, "magnetic_order": "antiferromagnetic", "kind_of_order_is_decided_in_this_method": true, "net_moment_μB_per_formula_unit": 0.0, "dimensions_of_bonding": 3, "is_polar": false, "nearest_neighbours_Å": {"Cu–O": 1.73, "Ba–O": 2.67}, "neighbours": {"Ba": "6 O (4 at 2.67 and 2 at 2.72 Å) [BaO₆ octahedron, angles 78 to 102°]", "Cu": "2 O at 1.73 Å (180° apart)", "O": "1 Cu at 1.73 Å and 3 Ba (2 at 2.67 and 1 at 2.72 Å)"}, "shortest_distances_of_other_pairs_Å": {"Ba–Cu": 3.76}, "lowest_mixture_of_other_formulas": [{"formula": "Ba2CuO3", "space_group": "Immm", "share_of_atoms": 0.5, "formation_energy_eV_per_atom": -2.245, "structure_is_from": "the Materials Project"}, {"formula": "BaCu2O3", "space_group": "Cmmm", "share_of_atoms": 0.5, "formation_energy_eV_per_atom": -1.534, "structure_is_by_analogy": true}], "energy_above_that_mixture_meV_per_atom": 190}, "structure": {"cell": {"a": 7.306, "b": 4.106, "c": 6.419, "beta": 113.91}, "sites": [["Ba", "2a", 0, 0, 0], ["Cu", "2d", 0, 0.5, 0.5], ["O", "4i", 0.4073, 0, 0.2056]], "relaxed_in": "r²SCAN+U (U = 3 eV on Cu)", "before_relaxation": {"source": "a calculated one from the Alexandria database", "space_group": "R-3m", "cell": {"a": 4.213, "c": 17.693}, "sites": [["Ba", "3a", 0, 0, 0], ["Cu", "3b", 0, 0, 0.5], ["O", "6c", 0, 0, 0.4014]]}}, "notes_on_the_results": {"notes": ["The crystal's relaxation began in space group R-3m with 4 atoms in the primitive cell, and didn't keep that symmetry.", "Through its 6 O, Ba shares edges with 6 Ba. That count leaves out Cu.", "The crystal lies 214 meV per atom above another structure of this formula, one from the Materials Project in space group Cmcm. That structure has a formation energy of −1.914 eV per atom and 16.5 Å³ per atom, and is listed with 8 atoms in its primitive cell. On its own mesh of k-points, that structure's gap is 1.6 eV in r²SCAN+U (a full calculation may find another magnetic order, and a gap that differs by about 1 eV).", "Occupations of the d shells' natural orbitals, out of 1 for each spin, with U = 3 eV on Cu: Cu, majority 1.00 × 2, 0.99 × 2, 0.91 and minority 1.00 × 2, 0.99, 0.90, 0.60.", "The electrons with a U may settle in several states, and this is the lowest that a search found in this cell. The orbitals with a U have less symmetry than the starting structure, and the atoms were free to follow."]}, "run_times": {"relaxation_and_ground_state": ["The learned potential PET-MAD, first guess at the structure, which DFT may not use (4 atoms): 11 s on 4 vCPUs (AMD EPYC).", "r²SCAN+U single point, 15 runs: from 6 s (4 atoms, 108 k-points, spin-polarised) to 17 s (8 atoms, 192 k-points, spin-polarised, light settings) on 4 vCPUs (AMD EPYC), summing to 2.9 min.", "r²SCAN+U single point, 4 runs (spin-polarised, light settings): from 8 s (8 atoms, 160 k-points) to 13 s (16 atoms, 96 k-points) on 16 vCPUs (AMD EPYC), summing to 41 s.", "r²SCAN+U search for the lowest filling of the orbitals, 3 runs (spin-polarised, light settings): from 10 s (8 atoms, 18 k-points) to 41 s (4 atoms, 30 k-points) on 4 vCPUs (AMD EPYC), summing to 89 s.", "r²SCAN+U relaxation, 2 runs (4 atoms, 196 k-points, spin-polarised, 5 steps): 17 to 18 s each on 4 vCPUs (AMD EPYC).", "r²SCAN+U relaxation, 5 runs (spin-polarised): from 16 s (4 atoms, 486 k-points, 4 steps) to 2.1 min (8 atoms, 1,280 k-points, 6 steps) on 16 vCPUs (AMD EPYC), summing to 3.8 min.", "r²SCAN+U single point with band energies, 3 runs (8 atoms, 1,280 k-points, spin-polarised): from 46 s (bands at 36 k-points) to 54 s (bands at 386 k-points) on 16 vCPUs (AMD EPYC), summing to 2.5 min.", "Together these used 2.2 vCPU-hours."]}}